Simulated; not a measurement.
{"formula": "BiInO3", "space_group": "Pnma", "property": "refractive index and optical absorption", "method": {"name": "r²SCAN by independent particles, moved to HSE06's gap, without excitons, local fields, phonons or spin–orbit coupling", "program": "dft", "known_error": "In our tests on 54 crystals with direct gaps over 1.2 eV, it missed the refractive index measured below the gap by 3% on average, while Abbe numbers were about a quarter too high, and absorption near the edge was often only half the measured."}, "notes": ["If p, d or f levels of Bi form a band edge, spin–orbit coupling mixes them, which can brighten a weak or forbidden transition, though not one that parity forbids, and can shrink the spread between polarisations.", "The onsets share the error of HSE06's gap. In our tests on 56 compounds of Tl, Pb or Bi, HSE06 without spin–orbit coupling missed the measured gap by 0.5 eV on average, and was usually too wide.", "Coordinates of k are in the reciprocal axes of the conventional cell.", "The remaining notes are on the crystal's structure and ground state.", "A real form can lie above another if it is made at high pressure or temperature. DFT can also misrank two forms, as r²SCAN puts rutile above anatase, and hcp Co above bcc.", "With spin–orbit coupling a gap in r²SCAN is usually too narrow, so it needn't be nearer the real one than the gap without."], "caution": "Some of these results are doubtful; see the notes after them.", "values": {"refractive_index_at_long_wavelengths": 2.32, "electronic_permittivity": 5.37, "refractive_index_at_589_nm": 2.41, "refractive_index_at_589_nm_by_polarisation": {"along a": 2.39, "along b": 2.41, "along c": 2.43}, "birefringence_at_long_wavelengths": 0.042, "birefringence_at_589_nm": 0.043, "abbe_number": 19, "onset_of_direct_absorption_at_1_per_μm_eV": 3.97, "onset_above_band_gap_eV": 0.28, "onset_of_direct_absorption_at_10_per_μm_eV": 4.2, "direct_absorption_at_589_nm_per_μm": 0, "efficiency_of_an_ideal_solar_cell_0.5_μm_thick_by_direct_absorption_percent": 0.1}, "structure": {"cell": {"a": 6.039, "b": 8.125, "c": 5.6}, "sites": [["Bi", "4c", 0.0409, 0.25, 0.4882], ["In", "4a", 0, 0, 0], ["O", "4c", 0.4548, 0.25, 0.6327], ["O", "8d", 0.1841, 0.5575, 0.67]], "relaxed_in": "r²SCAN", "starting_structure": "a calculated one from the Materials Project"}, "ground_state": {"method": "r²SCAN", "program": "dft", "energy_above_hull_meV_per_atom": 36, "magnetic_order": "none"}, "notes_on_the_results": {"notes": ["Every transition is moved up by 0.70 eV, which makes the least direct gap 3.81 eV, as in HSE06. The band gap in HSE06 is 3.69 eV, and without phonons nothing is absorbed between the two.", "The transition across r²SCAN's least direct gap, at a point near k = (0.23, 0, 0), is weak: its Kane energy 2|p|²/m is 0.30 eV, as a mean over polarisations (0.00 along a, 0.00 along b and 0.91 along c). The first transition at that point whose mean Kane energy is 1 eV or more lies 0.93 eV higher.", "Some polarisation reaches 1 per μm at 3.83 eV, and at 4.03 eV all of them do, a spread of 0.20 eV. By axis, it is first reached at 4.03 eV along a, 3.98 eV along b and 3.83 eV along c.", "Up to 11 eV, the mean ε₂, smoothed, has peaks of 6.1 at 4.9 eV and 8.2 at 5.9 eV.", "Spin–orbit coupling, which is left out, narrows the least direct gap by 0.31 eV, and may move the onsets by as much.", "The remaining notes are on the crystal's structure and ground state.", "Another structure of this formula, one from the Materials Project in space group Pna2_1, lies 8 meV per atom below the crystal.", "Without spin–orbit coupling, a wide gap in r²SCAN of an oxide of Bi is typically within about 10% of the measured edge of absorption."]}, "run_times": {"this_property": ["HSE06 single point with band energies (20 atoms, 24 k-points, bands at 5 k-points): 98 s on 16 vCPUs (Intel Xeon).", "r²SCAN single point with independent-particle optics, 2 runs (20 atoms, 72 k-points): 21 s (1 k-point for the optics, 32 empty bands) and 7.3 min (60 empty bands) on 4 vCPUs (AMD EPYC).", "Together these used 57 vCPU-minutes."]}}